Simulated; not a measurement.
{"formula": "KAgZn2Cl6", "space_group": "C2/c", "property": "refractive index and optical absorption", "method": {"name": "r²SCAN+rVV10 by independent particles, moved to HSE06's gap, without excitons, local fields, phonons or spin–orbit coupling", "program": "dft", "known_error": "In our tests on 54 crystals with direct gaps over 1.2 eV, it missed the refractive index measured below the gap by 3% on average, while Abbe numbers were about a quarter too high, and absorption near the edge was often only half the measured."}, "notes": ["The onsets rest on HSE06's gap, which is too narrow in such halides, and leave out excitons, which lower a real edge and so take back part of that error. In our tests on five, that gap lay from 1.5 eV under the measured edge of absorption to 0.3 above it.", "The remaining notes are on the crystal's structure and ground state.", "r²SCAN+rVV10 puts Cu's and Ag's filled d levels too high, so such a compound's gap is typically 1 to 2 eV too narrow, and can close."], "structure": {"cell": {"a": 12.746, "b": 13.045, "c": 6.438, "beta": 99.47}, "sites": [["K", "4e", 0, 0.102, 0.25], ["Ag", "4e", 0, 0.7155, 0.25], ["Zn", "8f", 0.1957, 0.4195, 0.2646], ["Cl", "8f", 0.1205, 0.2803, 0.1019], ["Cl", "8f", 0.1277, 0.0951, 0.6927], ["Cl", "8f", 0.1392, 0.4317, 0.5885]], "relaxed_in": "r²SCAN+rVV10", "starting_structure": "a calculated one from the Alexandria database"}, "values": {"refractive_index_at_long_wavelengths": 1.71, "electronic_permittivity": 2.92, "refractive_index_at_589_nm": 1.74, "refractive_index_at_589_nm_by_polarisation": {"at 40° from a": 1.72, "along b": 1.73, "at 49° from c": 1.75}, "birefringence_at_long_wavelengths": 0.023, "birefringence_at_589_nm": 0.024, "abbe_number": 40, "onset_of_direct_absorption_at_1_per_μm_eV": 5.21, "onset_above_band_gap_eV": 0.9, "onset_of_direct_absorption_at_10_per_μm_eV": 5.8, "direct_absorption_at_589_nm_per_μm": 0, "efficiency_of_an_ideal_solar_cell_0.5_μm_thick_by_direct_absorption_percent": 0.0}, "ground_state": {"method": "r²SCAN+rVV10", "program": "dft", "energy_above_hull_meV_per_atom": 34, "magnetic_order": "none"}, "notes_on_the_results": {"notes": ["Every transition is moved up by 1.08 eV, which makes the least direct gap 4.41 eV, as in HSE06. The band gap in HSE06 is 4.30 eV, and without phonons nothing is absorbed between the two.", "The transition across r²SCAN+rVV10's least direct gap, at Γ, is forbidden or nearly so: its Kane energy 2|p|²/m is under 0.01 eV. The first transition at that point whose mean Kane energy is 1 eV or more lies 1.17 eV higher.", "Direct absorption that is under 1 per μm, but can still matter in a thick piece, begins at the least direct gap of 4.41 eV.", "Some polarisation reaches 1 per μm at 4.87 eV, and at 5.41 eV all of them do, a spread of 0.54 eV. The first polarisation lies at 30° from a and the last at 36° from c, 86° apart."]}, "run_times": {"this_property": ["HSE06 single point with band energies (20 atoms, 12 k-points, bands at 3 k-points): 21 s on 16 vCPUs (Intel Xeon).", "r²SCAN+rVV10 single point with independent-particle optics (20 atoms, 36 k-points, 189 bands, k·p interpolation between the k-points): 32 s on 16 vCPUs (Intel Xeon).", "r²SCAN+rVV10 single point with independent-particle optics (20 atoms, 36 k-points, 1 k-point for the optics, 42 empty bands): 27 s on 16 vCPUs (Intel Xeon).", "Together these used 21 vCPU-minutes."]}}